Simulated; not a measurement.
{"fragment": "cyclo[CCH(O)CH2CH2CCHCH2CH2]", "formula": "C8H10O", "face": "Ir(100)", "about": "Part of a network of reactions for the thermal atomic layer deposition of Ir on itself. The slab was cut from the crystal at rev-vdW-DF2's lattice (a = 3.859 Å), and is 7.7 Å thick, with its lowest 60% of atoms held. In rev-vdW-DF2 its surface energy is 22% above that of the lowest face that was tried, (111). In rev-vdW-DF2's tests of this slab with Cl, CO and an adatom, a finer k-mesh than the energies' moved an energy of adsorption by up to 0.009 eV (0.5%), a wider cell (where the site was the same) by 0.02 eV (0.9%), and more held layers by 0.06 eV (3.3%), where the percentages are of those energies' mean size. This face is as it was cut. A real clean Ir(100) takes on a denser, nearly hexagonal top layer, which many adsorbates undo, and which wasn't calculated.", "method": "Plane-wave PAW DFT. rev-vdW-DF2 made the structures and vibrations, from starts that learned potentials proposed, and r²SCAN+rVV10, optB88-vdW and RPBE are single points on those structures. optB88-vdW is close kin to rev-vdW-DF2, so their agreement shows little, and RPBE has no dispersion, so it binds large fragments too weakly. A star marks what is adsorbed. Each fragment is alone in its cell on a clean face, where a film that grows is crowded and rough. Energies are electronic, with no zero-point energy unless they say so. The slab is Ir80, with its lowest 48 atoms held, in a cell of 1.19 nm² by 25 Å, with a dipole correction. Its k-mesh is 2×2 shifted for structures and 3×3 shifted for energies, which are extrapolated from a Gaussian smearing of 0.2 eV. Each energy had a search for lower electronic states. rev-vdW-DF2's also tested for a magnet, and the other methods have spin only where it found one. Free molecules and solids were relaxed in rev-vdW-DF2 too, in cells and meshes of their own, and each method has one cutoff for them and the slab. Atoms count as bonded within 1.22 times the sum of their covalent radii plus 0.1 Å, and hollows of different stacking aren't told apart. Wavenumbers are with the slab held still, so by the reduced mass the stretch of a bond to one of its atoms is too low, by up to about half where that atom is much the lighter.", "search": "The learned potential PET-MAD relaxed 112 starts, which were made by docking it at random sites. It then tried 96 changes to the lowest. Another learned potential relaxed 144 more starts. DFT relaxed 2 of the proposed structures.", "known_errors": ["Against 9 binding energies of H, O and small molecules on Ru, Rh and Ir, derived from measurements, the mean absolute error was 0.33 eV (29% of the mean size) in rev-vdW-DF2, 0.49 (43%) in r²SCAN+rVV10, 0.33 (29%) in optB88-vdW and 0.29 (25%) in RPBE. In rev-vdW-DF2, all of them were too strong. RPBE's error is mostly that of NH₃ and two alkanes, which it binds too weakly or not at all. In rev-vdW-DF2, 7 differences between them of over 0.2 eV (0.61 on average) were 25% off, and 100% had the right sign. So rev-vdW-DF2 missed our pass mark (0.2 eV and 25%, with differences under 50% off and 85% right in sign). Trends between faces are barely tested. No measured case had a halogen, a precursor or a large ligand, or was on Mo or a compound.", "A random 75 early fragments were searched again, about three times as hard and from another seed. In rev-vdW-DF2 that found a state over 0.1 eV lower (3% of a mean formation energy) in 6 of them, by at most 0.8 eV. The larger ones among them had had about 50 to 65 starts on PET-MAD, where later ones have 112."], "first_starts_that_became_something_else_on_PET-MAD": {"cyclo[C(O)CCH2CH2CHCCH2CH2]* + H*": 17, "cyclo[CCCH2CH2CCH(O)CH2CH2]* + H*": 7, "cyclo[C(O)CH2CH2CHCCH2CH2CH]*": 5, "[O][CH]1[CH2][CH2][C]2[CH][CH2][CH2][C]21*": 4, "others": 19}, "formation_energy_eV": {"reaction": "H2O(g) + 8 CH4(g) → cyclo[CCH(O)CH2CH2CCHCH2CH2]* + 12 H2(g)", "rev-vdW-DF2": 5.92, "r²SCAN+rVV10": 6.5, "optB88-vdW": 6.0, "RPBE": 9.54, "range": "3.62 eV, 52% of their mean size (0.58 eV without RPBE)", "signs": "agree"}, "in_rev-vdW-DF2": {"bonded": "O to 2 Ir; C to 2 Ir (×2); C to 1 Ir", "bonds_to_the_slab_Å": {"O1–Ir(s)": [2.08, 2.13], "C4–Ir(s)": [2.06, 2.12], "C11–Ir(s)": [2.23], "C13–Ir(s)": [2.07, 2.1]}, "own_bonds_Å": {"O1–C2": 1.45, "C2–C4": 1.52, "C4–C5": 1.53, "C5–C8": 1.55, "C8–C11": 1.53, "C11–C13": 1.51, "C13–C14": 1.53, "C2–C17": 1.55, "C14–C17": 1.56}, "bader_charge_e": -0.77, "bader_charges_e": {"O1": -0.93, "C2": 0.47, "C4": -0.23, "C5": 0.02, "C8": 0.04, "C11": -0.11, "C13": -0.23, "C14": 0.03, "C17": 0.03}, "work_function_eV": {"clean": 5.81, "with_it": 4.66}, "d_band_centre_of_the_bonded_atoms_when_clean_eV": -2.02, "largest_move_of_a_slab_atom_Å": 0.11, "wavenumbers_cm-1": "129 165 174 238 248 274 279 315 352 369 413 458 489 491 518 601 637 700 763 785 791 831 859 893 924 952 979 984 1020 1047 1061 1085 1126 1151 1171 1208 1220 1237 1247 1285 1293 1298 1312 1370 1398 1410 1431 2638 2797 2871 2880 2900 2913 2919 2950 2972 2987", "structure_Å": "O1 0.00 0.00 1.60; C2 0.02 -1.18 2.43; H3 -0.85 -1.05 3.11; C4 -0.17 -2.47 1.66; C5 -0.27 -3.68 2.58; H6 -0.85 -3.41 3.48; H7 -0.88 -4.47 2.06; C8 1.05 -4.37 3.00; H9 1.44 -3.92 3.93; H10 0.84 -5.43 3.22; C11 2.15 -4.28 1.94; H12 3.01 -4.93 2.24; C13 2.59 -2.87 1.63; C14 2.62 -1.81 2.73; H15 3.19 -0.95 2.33; H16 3.21 -2.20 3.58; C17 1.28 -1.25 3.32; H18 0.99 -1.85 4.20; H19 1.47 -0.24 3.70; Ir(s) 1.38 0.21 0.05; Ir(s) -1.48 0.21 0.08; Ir(s) 1.25 -2.54 0.09; Ir(s) -1.43 -2.53 0.02; Ir(s) 1.38 -5.23 0.07; Ir(s) 3.98 -2.57 0.09"}, "doubts": ["Some of these results are doubtful; see the notes after them."], "notes_on_the_results": {"doubts": ["In DFT 1 of its 2 starts didn't stay whole, and the lowest of those became cyclo[CCCH2CH2CCH(O)CH2CH2]* + H*, so this minimum may be a high and short-lived one, whose energy is no guide to how strongly the face binds it."]}, "run_times": ["a search for a fragment's poses with the learned potential PET-MAD (99 atoms): 908 s on 16 vCPUs (AMD EPYC).", "relaxations with a learned potential, and not DFT (99 atoms): 26 s on one shared H100.", "rev-vdW-DF2 relaxation of a slab, 3 runs (80 to 99 atoms): 58 to 380 s each on 16 vCPUs (AMD EPYC, Intel Xeon).", "rev-vdW-DF2 single point on a slab, with a search for lower electronic states, 3 runs (80 to 99 atoms): 29 to 1,316 s each on 16 vCPUs (AMD EPYC, Intel Xeon).", "r²SCAN+rVV10 single point on a slab, with a search for lower electronic states, 2 runs (80 to 99 atoms): 193 to 435 s each on 16 vCPUs (AMD EPYC, Intel Xeon).", "optB88-vdW single point on a slab, with a search for lower electronic states, 2 runs (80 to 99 atoms): 49 to 80 s each on 16 vCPUs (AMD EPYC).", "RPBE single point on a slab, with a search for lower electronic states, 2 runs (80 to 99 atoms): 56 to 151 s each on 16 vCPUs (AMD EPYC, Intel Xeon).", "rev-vdW-DF2 force constants of an adsorbate by finite differences in the DFT code, 4 runs (99 atoms): 464 to 897 s each on 16 vCPUs (AMD EPYC)."]}